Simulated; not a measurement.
{"formula": "BaW2O6", "space_group": "C2/m", "property": "surface energy and band edges", "of": {"face": "(0 2 1)", "termination": "2 O, with W at 0.44 Å beneath it as cut"}, "method": {"name": "r²SCAN+U (U = 3 eV on W) on a slab, with HSE06 for the band edges that are marked so", "program": "dft", "known_error": "Magnets with a gap are untested, and on ten faces of other crystals ionisation energies were on average 0.8 eV too low in r²SCAN and 0.4 eV off in HSE06, and up to 1.7 and 1.1 too low. No slab in those tests had a U."}, "notes": ["Those differ slightly, which adds to the error of any difference between the runs, and can by itself fail a check.", "The slab was started in the crystal's magnetic order, and no other was tried at the face.", "The band edges are the crystal's own, and leave out the face's states in the gap.", "The moments are sizes, for each element's outermost atoms, however deep those lie. Each is within a sphere whose radius is about 0.4 of its atom's shortest bond, so a change in that bond at the face changes the value by that alone.", "The cut breaks 5.2 Ba–O (2.71 Å) and 5.2 W–O (1.98 Å) bonds per nm², for the two new faces together.", "The slab is bare and stoichiometric. A learned potential (PET-OMat) chose its cut and starting positions, from which r²SCAN+U relaxed it, with its middle held. A reconstruction may have been missed.", "The values leave out spin–orbit coupling.", "The remaining notes are on the crystal's structure and ground state.", "The gap in r²SCAN+U may be too narrow, but a U on Mo or W can also open a gap in a crystal that is really a metal.", "The magnetic orders were compared without spin–orbit coupling, which is strong on W, and can change which is lowest.", "r²SCAN+U can choose the wrong magnetic order, or give one to a crystal that really has none.", "A U can give moments to a compound with one d electron that really has none, as it does the metal SrVO₃, and VO₂, whose ions really pair."], "caution": "Some of these results are doubtful; see the notes after them.", "values": {"surface_energy_J_per_m2": 0.65, "ionisation_energy_eV": 4.89, "electron_affinity_eV": 3.04, "ionisation_energy_hse06_eV": 4.65, "electron_affinity_hse06_eV": 2.85, "gap_at_face_eV": 1.67, "filled_surface_states_above_valence_top_eV": 0.18, "tensile_surface_stress_averaged_over_directions_N_per_m": -0.4, "outer_atoms_move_out_from_slab_middle_A": {"O": {"least": -0.23, "greatest": 0.05}}, "moment_within_spheres_of_topmost_atoms_μB": {"W": 0.36}, "their_moment_within_spheres_in_the_crystal_μB": {"W": 0.45}}, "structure": {"cell": {"a": 5.131, "b": 9.695, "c": 5.674, "beta": 92.83}, "sites": [["Ba", "2a", 0, 0, 0], ["W", "4h", 0, 0.3424, 0.5], ["O", "4i", 0.3948, 0, 0.697], ["O", "8j", 0.1922, 0.1902, 0.3121]], "relaxed_in": "r²SCAN+U (U = 3 eV on W)", "starting_structure": "a calculated one from the Alexandria database", "slab": {"atoms": 45, "thickness_A": 18.4, "surface_cell": {"a": 5.13, "b": 7.8, "gamma": 107.0}}}, "ground_state": {"method": "r²SCAN+U", "program": "dft", "energy_above_hull_meV_per_atom": 68, "magnetic_order": "ferromagnetic", "kind_of_order_is_decided_in_this_method": false}, "notes_on_the_results": {"notes": ["In HSE06 the crystal and the slab may have their open shells in different states, so its band edges are less sure.", "In the slab's middle, the orbitals that have a U started from the crystal's own filling. Near its faces they went on from a thinner slab's, which had started from that too. The free atoms were slightly shaken. Some or all of the outer W ions ended in another filling than the crystal's. The outer ions' other fillings weren't searched, and one may lie lower.", "The remaining notes are on the crystal's structure and ground state.", "The magnetic order is undecided, since the lowest states are too close to rank with confidence.", "The gap depends on the order: in r²SCAN+U and on the same k-points, another state, with opposed spins and no net moment, has a gap that is 0.10 eV wider.", "A U works against bonds between atoms of Mo or W, and favours moments in their place. In this crystal, atoms of Mo or W have moments, and their polyhedra share edges or faces. Not all such neighbours really bond. But if these do, their moments, their couplings and the gap may be false, and a form with shorter bonds may be more stable. An oxide may also seem much more stable than it is: of 36 with such moments, the U lowered the energy above the hull in 28, and by over 100 meV per atom in 11."]}, "run_times": {"this_property": ["The learned potential PET-OMat, first guess at the structure, which DFT may not use (9 atoms): 7 s on 4 vCPUs (Intel Xeon).", "The learned potential PET-OMat, screening and relaxations of candidate slabs, 4 runs (at most 96 atoms): from 41 s (1 face) to 7.0 min (13 faces) on 16 vCPUs, summing to 11 min.", "r²SCAN+U relaxation in a fixed cell, 9 runs (spin-polarised): from 14 s (9 atoms, 84 k-points, 7 steps) to 2.2 min (45 atoms, 12 k-points, cell with vacuum, 8 steps) on 16 vCPUs (AMD EPYC), summing to 9.6 min.", "r²SCAN+U single point, 2 runs (9 atoms, 84 k-points, spin-polarised): 14 to 15 s each on 4 vCPUs (AMD EPYC).", "r²SCAN+U single point, 10 runs (spin-polarised): from 11 s (18 atoms, 60 k-points) to 70 s (54 atoms, 12 k-points, cell with vacuum) on 16 vCPUs (AMD EPYC), summing to 5.1 min.", "r²SCAN+U single point with band energies, 3 runs (12 k-points, spin-polarised, cell with vacuum): from 1.8 min (45 atoms, bands at 29 k-points) to 2.7 min (54 atoms, bands at 22 k-points) on 16 vCPUs (AMD EPYC), summing to 6.3 min.", "r²SCAN+U single point with band energies (9 atoms, 4×4×4 k-mesh, bands at 1 k-point, spin-polarised): 11 s on 4 vCPUs (AMD EPYC).", "HSE06 single point with band energies (9 atoms, 4×4×4 k-mesh, bands at 7 k-points, spin-polarised): 21 s on 16 vCPUs (AMD EPYC).", "PBEsol+U single point, 2 runs (9 atoms, 3×3×3 k-mesh, spin-polarised): 5 to 7 s each on 4 vCPUs.", "PBEsol+U search for the lowest filling of the orbitals (9 atoms, 3×3×3 k-mesh, spin-polarised, light settings): 59 s on 4 vCPUs (AMD EPYC 7R43).", "HSE06 single point with band energies (9 atoms, 4×4×4 k-mesh, bands at 7 k-points, spin-polarised): 95 s on 16 vCPUs (Intel Xeon).", "HSE06 single point, 3 runs (6 k-points, spin-polarised, cell with vacuum): from 9.3 min (27 atoms) to 39 min (36 atoms) on 16 vCPUs (AMD EPYC), summing to 62 min.", "Together these used 26 vCPU-hours.", "These runs were for 3 cuts of its faces together."]}}